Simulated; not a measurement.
{"what": "Decomposition of PhMe in the gas", "formula": "C7H8", "abbreviations": {"PhMe": "toluene, C7H8"}, "about": "The first step by which one uncharged molecule falls into two, in the gas, which competes with atomic layer deposition. Routes of several steps, chains of radicals, reactions between molecules and those on surfaces weren't searched, and any of them can be far faster. The molecule is a precursor, a co-reactant or a possible by-product of a cycle that deposits a conductor, and may never have been made. Formulas show which atoms are joined, and no multiple bonds.", "method": {"program": "The DFT code, in Gaussian basis sets, with all electrons and scalar relativity (X2C), but for the values that are marked as in plane waves.", "search": "The learned potential OrbMol-v2 searched each species' shapes, conformers and spins. It also ranked the breaking of every bond outside a ring, and the usual eliminations, in which an atom or group moves through a ring of up to six to another that then leaves. It sought the saddles of up to six with low products. DFT followed the loss of each ligand from a metal, and what the potential found likeliest of the rest. Retro-ene steps, those that break two bonds of a ring, and most within one alkyl group weren't searched.", "structures": "The lowest few forms of each low spin, and the saddles, were relaxed in PBE0-D3(BJ), which also gave the harmonic vibrations. That used x2c-TZVPPall on C and H, and the energies' basis on other atoms.", "energies": "Single points on those structures, each with a search for lower electronic states, in x2c-TZVPPall (quadruple zeta from K on) with added diffuse functions, and with no counterpoise correction. Open shells are unrestricted, and so is a singlet where that lowers it. Each species has the spin that is lowest in ωB97M-V, which is the main method, and a saddle has the molecule's. ωB97M(2) is a double hybrid, which can fail badly for a partly filled d shell.", "CCSD(T)": "On restricted Hartree–Fock orbitals, in x2c-TZVPPall, plus MP2's change on going to x2c-QZVPPall with added diffuse functions. Hf to Hg instead have cc-pwCVTZ-PP and cc-pwCVQZ-PP, with core potentials. The valence is correlated, with any shells just under it. It isn't extrapolated to a complete basis.", "plane_waves": "Four functionals that are used on metals' surfaces are shown for comparison, and enter no rate. They are PAW single points on the same structures and spins, with 10 Å or more between periodic images, and cutoffs centred on 510 or 570 eV. RPBE has no dispersion, and optB88-vdW is close kin to rev-vdW-DF2, so their agreement shows little.", "thermal_terms": "An ideal gas of rigid rotors with unscaled harmonic vibrations, in one conformer. The entropy of modes under about 100 cm⁻¹ is damped by Grimme's formula. All the methods share these terms, and the spin–orbit shift.", "charges_and_bond_orders": "Intrinsic charges come from the DFT code's own form of intrinsic atomic orbitals, and bond orders are Wiberg–Mayer indices in similar orbitals.", "rates": "A channel with a saddle has transition-state theory's rate, with no tunnelling. One without is a rough ceiling, as no path was calculated: the equilibrium constant, times the rate at which its products would rejoin at every collision of hard spheres 5 Å across. That ceiling and kT/h cap every channel. A barrier to rejoining, a change of spin or the need to line up can make the real rate lower by powers of ten. Each is then slowed to 100 Pa of N2 by Lindemann and Hinshelwood's formula, with strong collisions and harmonic states. They're forward rates alone, and an error of 10 kJ/mol changes one 8-fold at 300 °C. The shared entropies' error can be tenfold too, and isn't in the spread."}, "check_against_measurements": "On 36 measured main-group bond enthalpies (nearly all to H, halogens or alkyls, and none of them to Ga or In), ωB97M-V is off by a mean of 10 kJ/mol (3.1%), and passes the marks that were set beforehand. Against 5 measured rates of silanes' and aluminium alkyls' eliminations at high pressure, the rates were off by a mean factor of 18.1 in ωB97M-V, 19.8 in PBE0-D3(BJ) and 86.0 in r²SCAN-D4. As free-energy barriers, in ωB97M-V, 8 differences between them of over 0.2 eV (0.68 on average) were 29% off, and 100% had the right sign. So ωB97M-V missed our pass mark (tenfold, with differences under 50% off and 85% right in sign). No transition metal's rate was checked, nor the slowing at low pressure.", "searched": {"starts_of_the_molecule": 16, "channels_ranked_by_the_learned_potential": 9, "saddles_sought": 0, "saddles_that_it_found": 0}, "doubts": ["A molecule with a ring or a multiple bond often falls apart fastest by a shift of hydrogen, a retro-ene step or its ring's opening, which the total lacks."], "channels": [{"reaction": "PhMe → cyclo[C(CH2)CHCHCHCHCH] + H", "how": "a covalent bond breaks", "products_less_the_molecule": {"enthalpy_at_298_K_kJ_per_mol": {"ωB97M-V": 376.7, "PBE0-D3(BJ)": 360.6, "r²SCAN-D4": 352.0, "ωB97M(2)": 379.8, "CCSD(T)": 375.6}, "agreement": "They agree on its sign, and span 28 kJ/mol, or 7% of ωB97M-V's.", "the_same_in_plane_waves": {"rev-vdW-DF2": 367.2, "r²SCAN+rVV10": 352.1, "optB88-vdW": 363.0, "RPBE": 346.6}, "PBE0-D3(BJ)_entropy_at_298_K_and_1_bar_J_per_mol_K": 107}, "ceiling_on_the_forward_rate_at_300_°C": {"log10_per_s_in_100_Pa_of_N2": {"ωB97M-V": -17.9, "PBE0-D3(BJ)": -16.4, "r²SCAN-D4": -15.6, "ωB97M(2)": -18.2, "CCSD(T)": -17.8}, "in_ωB97M-V": {"at_high_pressure": {"log10_per_s": -17.9, "Arrhenius_energy_kJ_per_mol": 382, "log10_of_the_prefactor_per_s": 16.9}, "log10_of_the_share_of_10_Pa_of_this_reactant_that_this_step_alone_would_split_at_equilibrium": -12.2}}}, {"reaction": "PhMe → cyclo[CCHCHCHCHCH] + CH3", "how": "a covalent bond breaks", "products_less_the_molecule": {"enthalpy_at_298_K_kJ_per_mol": {"ωB97M-V": 436.5, "PBE0-D3(BJ)": 425.0, "r²SCAN-D4": 396.4, "ωB97M(2)": 439.6, "CCSD(T)": 428.2}, "agreement": "They agree on its sign, and span 43 kJ/mol, or 10% of ωB97M-V's.", "the_same_in_plane_waves": {"rev-vdW-DF2": 423.5, "r²SCAN+rVV10": 397.6, "optB88-vdW": 415.2, "RPBE": 388.3}, "PBE0-D3(BJ)_entropy_at_298_K_and_1_bar_J_per_mol_K": 161}, "ceiling_on_the_forward_rate_at_300_°C": {"log10_per_s_in_100_Pa_of_N2": {"ωB97M-V": -21.2, "PBE0-D3(BJ)": -20.1, "r²SCAN-D4": -17.5, "ωB97M(2)": -21.4, "CCSD(T)": -20.4}, "in_ωB97M-V": {"at_high_pressure": {"log10_per_s": -21.2, "Arrhenius_energy_kJ_per_mol": 438, "log10_of_the_prefactor_per_s": 18.8}, "log10_of_the_share_of_10_Pa_of_this_reactant_that_this_step_alone_would_split_at_equilibrium": -13.6}}}], "these_channels_together": {"conditions": "10 Pa of the vapour in 100 Pa of N2. In ωB97M-V at 300 °C the fastest is PhMe → cyclo[C(CH2)CHCHCHCHCH] + H, which has only a ceiling. It's for single molecules, with no oligomer counted.", "fastest_of_them_at_300_°C": "the same in every method", "log10_of_the_ceiling_on_the_forward_rate_per_s": {"100 °C": {"ωB97M-V": -36.4, "PBE0-D3(BJ)": -34.2, "r²SCAN-D4": -33.0, "ωB97M(2)": -36.9, "CCSD(T)": -36.3}, "200 °C": {"ωB97M-V": -25.2, "PBE0-D3(BJ)": -23.5, "r²SCAN-D4": -22.5, "ωB97M(2)": -25.6, "CCSD(T)": -25.1}, "300 °C": {"ωB97M-V": -17.9, "PBE0-D3(BJ)": -16.4, "r²SCAN-D4": -15.6, "ωB97M(2)": -18.2, "CCSD(T)": -17.8}, "400 °C": {"ωB97M-V": -12.7, "PBE0-D3(BJ)": -11.5, "r²SCAN-D4": -10.8, "ωB97M(2)": -13.0, "CCSD(T)": -12.6}}, "spread_across_methods_in_powers_of_ten": {"100 °C": 3.9, "200 °C": 3.1, "300 °C": 2.5, "400 °C": 2.2}, "°C_at_which_the_ceiling_on_the_forward_rate_reaches_0.01_per_s": {"ωB97M-V": 775, "PBE0-D3(BJ)": 730, "r²SCAN-D4": 700, "ωB97M(2)": 785, "CCSD(T)": 770}, "°C_at_which_PhMe → cyclo[C(CH2)CHCHCHCHCH] + H_alone_would_split_1%_of_10_Pa_of_its_reactant_at_equilibrium": {"ωB97M-V": "over 800", "PBE0-D3(BJ)": "over 800", "r²SCAN-D4": "over 800", "ωB97M(2)": "over 800", "CCSD(T)": "over 800"}}, "species": [{"species": "PhMe", "spin_in_ωB97M-V": "singlet", "in_PBE0-D3(BJ)": {"bond_lengths_Å": {"C–H": [1.08, 1.09], "C–C": [1.39, 1.5]}, "dipole_moment_D": 0.42, "highest_filled_level_eV": -6.96, "orbital_gap_eV": 6.74, "zero_point_energy_kJ_per_mol": 336.8, "entropy_at_298_K_J_per_mol_K": 322, "atoms_Å": "C 0.000 0.000 0.000; H 0.187 -0.444 -0.978; H 0.104 -0.781 0.755; H -1.042 0.332 0.016; C 0.930 1.144 0.266; C 1.217 1.540 1.570; H 0.779 0.996 2.399; C 2.055 2.615 1.820; H 2.267 2.905 2.843; C 2.625 3.316 0.767; H 3.282 4.155 0.961; C 2.351 2.929 -0.535; H 2.794 3.465 -1.366; C 1.512 1.852 -0.780; H 1.306 1.553 -1.802"}}, {"species": "cyclo[C(CH2)CHCHCHCHCH]", "spin_in_ωB97M-V": "doublet", "in_PBE0-D3(BJ)": {"bond_lengths_Å": {"C–H": [1.08], "C–C": [1.38, 1.39, 1.4, 1.42]}, "atoms_Å": "C 0.000 0.000 0.000; H 0.689 0.722 -0.417; H -0.800 -0.363 -0.630; C 0.140 -0.451 1.318; C 1.185 0.020 2.150; H 1.885 0.743 1.748; C 1.317 -0.427 3.446; H 2.125 -0.052 4.063; C 0.421 -1.358 3.967; H 0.530 -1.708 4.986; C -0.616 -1.837 3.168; H -1.315 -2.560 3.570; C -0.758 -1.396 1.871; H -1.566 -1.771 1.254"}}, {"species": "H", "spin_in_ωB97M-V": "doublet"}, {"species": "CH3", "spin_in_ωB97M-V": "doublet", "in_PBE0-D3(BJ)": {"bond_lengths_Å": {"C–H": [1.08]}, "atoms_Å": "C 0.000 0.000 0.000; H 0.208 0.568 0.894; H -0.318 -1.029 0.076; H 0.110 0.460 -0.970"}}, {"species": "cyclo[CCHCHCHCHCH]", "spin_in_ωB97M-V": "doublet", "in_PBE0-D3(BJ)": {"bond_lengths_Å": {"C–C": [1.37, 1.39, 1.4], "C–H": [1.08]}, "atoms_Å": "C 0.000 0.000 0.000; C -1.264 -0.523 -0.020; H -2.134 0.068 -0.278; C -1.383 -1.873 0.313; H -2.361 -2.341 0.314; C -0.255 -2.613 0.640; H -0.357 -3.660 0.896; C 1.002 -2.025 0.642; H 1.877 -2.611 0.899; C 1.147 -0.677 0.314; H 2.121 -0.203 0.310"}}], "relaxed_again_in_plane_waves": {"method": "From the same search, relaxed in rev-vdW-DF2 with the spin held, and with vibrations by finite differences. Its entropy is harmonic, at 1 bar, with softer modes raised to 50 cm⁻¹.", "species": [{"species": "PhMe", "in_rev-vdW-DF2": {"spin": "singlet", "entropy_at_298_K_J_per_mol_K": 327, "wavenumbers_cm⁻¹_(imaginary_as_negative)": "24 200 337 399 458 515 619 691 717 783 826 880 951 970 972 995 1025 1028 1083 1150 1170 1204 1311 1338 1364 1425 1439 1457 1488 1582 1602 2939 2994 3023 3064 3065 3079 3087 3100"}}]}, "run_times": ["search over shapes, conformers and spins, with the learned potential OrbMol-v2, 4 runs (4 to 15 atoms): 16 to 40 s each on 4 vCPUs (AMD EPYC, Intel Xeon).", "rev-vdW-DF2 relaxations and vibrations in plane waves, in the DFT code (15 atoms): 728 s on 8 vCPUs (AMD EPYC).", "single points in four functionals in plane waves, in the DFT code, 6 runs (1 to 15 atoms): 67 to 156 s each on 8 vCPUs (AMD EPYC).", "PBE0-D3(BJ) relaxations and vibrations, in the DFT code, 5 runs (1 to 15 atoms): 3 to 91 s each on 4 vCPUs (AMD EPYC).", "single points in four functionals, with PBE0's charges and bond orders, in the DFT code, 5 runs (1 to 15 atoms): 4 to 78 s each on 4 vCPUs (AMD EPYC).", "survey of the ways to fall apart, with the learned potential OrbMol-v2 (15 atoms): 30 s on 4 vCPUs (AMD EPYC).", "CCSD(T) in a triple-zeta basis, and MP2 in a quadruple-zeta one, in the DFT code, 3 runs (11 to 15 atoms): 106 to 416 s each on 16 vCPUs (AMD EPYC, Intel Xeon).", "CCSD(T) in a triple-zeta basis, and MP2 in a quadruple-zeta one, in the DFT code, 2 runs (1 to 4 atoms): 2 to 4 s each on 4 vCPUs (AMD EPYC)."]}